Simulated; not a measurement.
{"formula": "Cs3Mo2O7Br", "space_group": "P6_3/mmc", "property": "phonon spectrum", "method": {"name": "harmonic phonons by finite displacements in r²SCAN", "program": "The DFT code for the forces and phonopy 4.13 for the interpolation, with our own scripts for the force constants and sums", "known_error": "In our tests of r²SCAN on insulators without moments, the highest optical frequency at Γ, without any longitudinal shift, was typically 1.3% from the measured one (91 crystals) and the entropy at 298 K 1.2% (62), with nine in ten within about 6 and 4%, but one soft polar mode was 30% too low."}, "notes": ["The force constants are from frozen waves at 4 distinct wavevectors, on a superlattice that is at least 12 Å across.", "The LO–TO splitting is from Born charges and ε∞ found by perturbation theory with r²SCAN.", "The sums over the modes are given whether or not the crystal survives to each temperature, and leave out anharmonicity and thermal expansion.", "An instability between the calculated wavevectors could be missed, as could a weak one to a uniform strain.", "The Debye temperature is that of a Debye spectrum with the same mean frequency, and can lie far from the usual one, which rests on the sound waves.", "The dispersion's lines are in the reciprocal axes of the conventional cell, and run from Γ up to the wave that doubles the primitive cell. A point with * is interpolated, which is least sure for the lowest branches, and can make a real mode imaginary. At ζ = 0 the longitudinal modes have their shift for that direction.", "The remaining notes are on the crystal's structure and ground state.", "In a wide-gap oxide of Ti, V, Nb, Ta, Mo or W, the gap in r²SCAN is typically 0 to 15% below the measured edge of absorption, by our tests."], "structure": {"cell": {"a": 6.428, "c": 16.622}, "sites": [["Cs", "2c", "1/3", "2/3", 0.25], ["Cs", "4f", "1/3", "2/3", 0.5419], ["Mo", "4e", 0, 0, 0.1363], ["O", "2b", 0, 0, 0.25], ["O", "12k", 0.1462, 0.2924, 0.0997], ["Br", "2d", "1/3", "2/3", 0.75]], "relaxed_in": "r²SCAN", "starting_structure": "a measured one from the Crystallography Open Database"}, "values": {"has_imaginary_modes": false, "highest_frequency_cm-1": 962, "optical_frequencies_at_gamma_cm-1": [29, 29, 33, 33, 44, 44, 51, 52, 57, 57, 60, 60, 62, 62, 64, 68, 68, 69, 69, 71, 71, 71, 71, 74, 75, 75, 79, 80, 83, 84, 85, 88, 88, 105, 105, 107, 111, 111, 111, 197, 197, 202, 202, 220, 223, 286, 286, 287, 287, 323, 332, 332, 332, 332, 333, 333, 333, 333, 343, 405, 413, 807, 879, 879, 880, 880, 884, 886, 886, 886, 886, 956, 957, 961, 962], "frequencies_at_zone_boundary_cm-1": {"A": [16, 16, 16, 16, 35, 35, 40, 40, 40, 40, 58, 58, 58, 58, 60, 60, 66, 66, 66, 66, 69, 69, 69, 69, 70, 70, 74, 74, 74, 74, 85, 85, 88, 88, 91, 91, 108, 108, 108, 108, 116, 116, 199, 199, 199, 199, 221, 221, 286, 286, 286, 286, 332, 332, 332, 332, 333, 333, 333, 333, 339, 339, 409, 409, 880, 880, 880, 880, 885, 885, 886, 886, 886, 886, 957, 957, 961, 961], "M": [28, 28, 41, 43, 43, 44, 46, 48, 48, 51, 53, 55, 55, 57, 58, 60, 62, 62, 62, 66, 66, 67, 74, 75, 76, 77, 78, 79, 80, 81, 81, 81, 96, 97, 101, 102, 104, 107, 108, 111, 116, 118, 197, 201, 203, 205, 208, 214, 285, 287, 296, 297, 321, 328, 329, 329, 329, 334, 336, 340, 340, 343, 389, 407, 797, 818, 879, 880, 885, 886, 895, 903, 916, 928, 953, 954, 961, 962], "L": [28, 28, 42, 42, 43, 43, 48, 48, 48, 48, 52, 52, 57, 57, 61, 61, 62, 62, 63, 63, 71, 71, 71, 71, 75, 75, 78, 78, 80, 80, 82, 82, 96, 96, 102, 102, 107, 107, 108, 108, 117, 117, 200, 200, 203, 203, 211, 211, 286, 286, 296, 296, 328, 328, 329, 329, 330, 330, 335, 335, 342, 342, 398, 398, 808, 808, 880, 880, 885, 885, 898, 898, 923, 923, 953, 953, 962, 962]}, "dispersion_cm-1": {"(ζ, 0, 0)": {"ζ = 0": [0, 0, 0, 29, 29, 33, 33, 44, 48, 51, 52, 57, 57, 60, 60, 62, 63, 64, 68, 68, 69, 69, 71, 71, 71, 71, 74, 75, 79, 80, 83, 84, 85, 88, 88, 97, 105, 105, 107, 111, 111, 116, 197, 197, 202, 202, 220, 223, 286, 286, 287, 291, 323, 331, 331, 332, 332, 333, 333, 333, 336, 343, 405, 413, 807, 879, 879, 880, 880, 884, 886, 886, 886, 931, 956, 957, 961, 962], "ζ = 1/4*": [17, 24, 28, 37, 37, 39, 40, 40, 49, 50, 53, 56, 59, 59, 59, 59, 63, 64, 65, 65, 66, 72, 72, 73, 73, 75, 76, 77, 78, 79, 81, 90, 91, 93, 95, 96, 105, 107, 110, 110, 114, 115, 197, 199, 202, 204, 215, 217, 285, 287, 292, 294, 322, 330, 330, 331, 331, 333, 334, 336, 339, 342, 395, 410, 802, 835, 879, 880, 885, 886, 888, 892, 913, 930, 955, 955, 961, 962], "ζ = 1/2": [28, 28, 41, 43, 43, 44, 46, 48, 48, 51, 53, 55, 55, 57, 58, 60, 62, 62, 62, 66, 66, 67, 74, 75, 76, 77, 78, 79, 80, 81, 81, 81, 96, 97, 101, 102, 104, 107, 108, 111, 116, 118, 197, 201, 203, 205, 208, 214, 285, 287, 296, 297, 321, 328, 329, 329, 329, 334, 336, 340, 340, 343, 389, 407, 797, 818, 879, 880, 885, 886, 895, 903, 916, 928, 953, 954, 961, 962]}, "(ζ, ζ, 0)": {"ζ = 0": [0, 0, 0, 29, 29, 33, 33, 44, 48, 51, 52, 57, 57, 60, 60, 62, 63, 64, 68, 68, 69, 69, 71, 71, 71, 71, 74, 75, 79, 80, 83, 84, 85, 88, 88, 97, 105, 105, 107, 111, 111, 116, 197, 197, 202, 202, 220, 223, 286, 286, 287, 291, 323, 331, 331, 332, 332, 333, 333, 333, 336, 343, 405, 413, 807, 879, 879, 880, 880, 884, 886, 886, 886, 931, 956, 957, 961, 962], "ζ = 1/3*": [40, 42, 44, 44, 48, 48, 49, 50, 50, 50, 53, 53, 54, 54, 55, 58, 58, 60, 60, 61, 68, 69, 74, 74, 75, 75, 76, 79, 79, 80, 80, 83, 96, 99, 103, 106, 107, 107, 109, 109, 116, 116, 199, 199, 204, 204, 206, 214, 290, 290, 293, 293, 322, 329, 329, 330, 330, 334, 334, 340, 341, 341, 389, 406, 796, 816, 883, 883, 883, 883, 906, 906, 916, 916, 953, 953, 961, 962], "ζ = 1/2": [28, 28, 41, 43, 43, 44, 46, 48, 48, 51, 53, 55, 55, 57, 58, 60, 62, 62, 62, 66, 66, 67, 74, 75, 76, 77, 78, 79, 80, 81, 81, 81, 96, 97, 101, 102, 104, 107, 108, 111, 116, 118, 197, 201, 203, 205, 208, 214, 285, 287, 296, 297, 321, 328, 329, 329, 329, 334, 336, 340, 340, 343, 389, 407, 797, 818, 879, 880, 885, 886, 895, 903, 916, 928, 953, 954, 961, 962]}, "(0, 0, ζ)": {"ζ = 0": [0, 0, 0, 29, 29, 33, 33, 44, 44, 51, 52, 57, 57, 60, 60, 62, 62, 65, 68, 68, 69, 69, 71, 71, 71, 71, 74, 75, 75, 79, 83, 84, 85, 86, 88, 88, 105, 105, 111, 111, 111, 121, 197, 197, 202, 202, 220, 223, 286, 286, 287, 287, 331, 331, 332, 332, 333, 333, 333, 333, 336, 343, 405, 413, 879, 879, 880, 880, 884, 886, 886, 886, 886, 886, 956, 957, 961, 962], "ζ = 1/4*": [8, 8, 18, 24, 24, 37, 37, 43, 43, 47, 54, 57, 57, 59, 59, 64, 64, 64, 67, 67, 69, 69, 70, 70, 71, 73, 73, 73, 75, 75, 84, 85, 88, 88, 88, 88, 106, 106, 110, 110, 112, 119, 197, 197, 201, 201, 220, 222, 286, 286, 287, 287, 332, 332, 332, 332, 333, 333, 333, 333, 337, 342, 407, 412, 880, 880, 880, 880, 884, 885, 886, 886, 886, 886, 956, 957, 961, 962], "ζ = 1/2": [16, 16, 16, 16, 35, 35, 40, 40, 40, 40, 58, 58, 58, 58, 60, 60, 66, 66, 66, 66, 69, 69, 69, 69, 70, 70, 74, 74, 74, 74, 85, 85, 88, 88, 91, 91, 108, 108, 108, 108, 116, 116, 199, 199, 199, 199, 221, 221, 286, 286, 286, 286, 332, 332, 332, 332, 333, 333, 333, 333, 339, 339, 409, 409, 880, 880, 880, 880, 885, 885, 886, 886, 886, 886, 957, 957, 961, 961]}}, "density_of_states": {"bin_width_cm-1": 50, "percent_of_modes": [11, 34, 9, 2, 6, 5, 13, 1, 1, 0, 0, 0, 0, 0, 0, 0, 2, 7, 3, 5]}, "mean_frequency_cm-1": 283, "mean_frequency_by_element_cm-1": {"Cs": 61, "Mo": 284, "O": 409, "Br": 68}, "debye_temperature_of_the_mean_frequency_K": 543, "widest_gap_cm-1": 383, "branch_groups": [{"branches": 42, "range_cm-1": [0, 121], "kinetic_energy_percent": {"Cs": 43, "O": 29, "Mo": 14, "Br": 14}}, {"branches": 6, "range_cm-1": [197, 223], "kinetic_energy_percent": {"O": 76, "Mo": 23}}, {"branches": 4, "range_cm-1": [285, 297], "kinetic_energy_percent": {"O": 93}}, {"branches": 10, "range_cm-1": [321, 343], "kinetic_energy_percent": {"O": 89, "Mo": 11}}, {"branches": 2, "range_cm-1": [389, 413], "kinetic_energy_percent": {"Mo": 56, "O": 44}}, {"branches": 10, "range_cm-1": [796, 931], "kinetic_energy_percent": {"O": 81, "Mo": 19}}, {"branches": 4, "range_cm-1": [953, 962], "kinetic_energy_percent": {"O": 97}}], "zero_point_energy_meV_per_atom": 52.7, "vibrational_free_energy_meV_per_atom": {"50 K": 51, "100 K": 45, "200 K": 23, "298 K": -8, "600 K": -143, "1000 K": -377}, "vibrational_entropy_J_per_K_mol_atoms": {"50 K": 7.2, "100 K": 15.5, "200 K": 26.8, "298 K": 34.6, "600 K": 49.9, "1000 K": 62.0}, "isochoric_heat_capacity_J_per_K_mol_atoms": {"50 K": 9.8, "100 K": 14.3, "200 K": 18.3, "298 K": 20.3, "600 K": 23.2, "1000 K": 24.2}, "isochoric_specific_heat_at_298_K_J_per_g_K": 0.338, "mean_on_site_force_constant_N_per_m": {"Cs": 33, "Mo": 960, "O": 258, "Br": 26}, "rms_displacement_along_one_axis_at_298_K_Å": {"Cs": 0.152, "Mo": 0.124, "O": 0.169, "Br": 0.189}, "rms_displacement_along_one_axis_at_0_K_Å": {"Cs": 0.049, "Mo": 0.042, "O": 0.075, "Br": 0.061}, "rms_displacement_by_axis_at_298_K_Å": {"Cs": {"c": 0.138, "perpendicular to c": 0.158}, "Mo": {"c": 0.103, "perpendicular to c": 0.133}, "O": {"c": 0.149, "perpendicular to c": 0.177}, "Br": {"c": 0.141, "perpendicular to c": 0.209}}}, "ground_state": {"method": "r²SCAN", "program": "dft", "energy_above_hull_meV_per_atom": 0, "magnetic_order": "none"}, "notes_on_the_results": {"notes": ["The optical frequencies at Γ are without the shift of the longitudinal modes, which takes none above the highest.", "The zone's boundary is listed only where a wave doubles the cell. The softest mode there has 51% of its kinetic energy on Cs, 23% on Mo, 14% on O and 13% on Br, and moves the atoms mostly perpendicular to c."]}, "run_times": {"this_property": ["r²SCAN single point (26 atoms, 72 k-points): 26 s on 4 vCPUs (AMD EPYC).", "r²SCAN single point, 46 runs: from 21 s (26 atoms, 72 k-points) to 1.8 min (52 atoms, 36 k-points) on 16 vCPUs (AMD EPYC), summing to 34 min.", "r²SCAN DFPT permittivity and Born charges with their ground state (26 atoms, 32 k-points, further k-points of its own for the field's response): 21 s on 16 vCPUs (AMD EPYC).", "phonopy, phonon spectrum and thermal properties from given force constants (26 atoms): 5 s on 4 vCPUs (AMD EPYC).", "phonopy, phonon density of states from given force constants (26 atoms): 2 s on 4 vCPUs (AMD EPYC).", "phonopy, phonon dispersion from given force constants (26 atoms): 2 s on 4 vCPUs (AMD EPYC).", "Together these used 9.2 vCPU-hours."]}}